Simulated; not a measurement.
{"formula": "Ga4SnS7", "space_group": "Pc", "property": "point defect", "of": {"defect": "interstitial S"}, "method": {"name": "r²SCAN supercell at one k-point, searched from several starting structures in PBEsol, corrected for its size, and set against HSE06's band edges", "program": "VASP 6.6.1, with our DFT code for the band edges and the permittivity, and pydefect 0.10.1 for the correction", "known_error": "This sort of defect wasn't checked systematically, but donors' levels deeper than 0.1 eV were 0.4 eV from measured ones on average, and anion vacancies' 0.6 eV, and localised holes were up to 0.8 eV too deep; formation energies were 0.5 eV off for Schottky and Frenkel pairs, nearly all in halides, and a like calculation of neutral oxygen vacancies was 0.8 eV off."}, "notes": ["Charges from +2 to −2 were calculated, in a supercell of 48 atoms whose images lie 9.7 Å apart. There, at one mean-value k-point, away from Γ, VASP relaxed 16 defect structures with PBEsol, and then, with r²SCAN, the best at each charge that the defect held. A relaxation stops, often at its first step in the second functional, once it is predicted to gain under 4 meV more in the first or 8 meV in the second, and that gain is counted. One that runs out of steps may have up to 50 meV left. The size correction (after Kumagai and Oba) uses a static permittivity of 8 to 21 by axis.", "The remaining notes are on the crystal's structure and ground state.", "The gap in r²SCAN is typically 20 to 30% too narrow, by our tests."], "caution": "Some of these results are doubtful; see the notes after them.", "structure": {"cell": {"a": 7.31, "b": 6.42, "c": 12.515, "beta": 106.36}, "sites": [["Ga", "2a", 0, 0.0605, 0], ["Ga", "2a", 0.2491, 0.4251, 0.508], ["Ga", "2a", 0.3703, 0.2469, 0.2424], ["Ga", "2a", 0.5044, 0.0726, 0.0022], ["Sn", "2a", 0.8489, 0.3677, 0.1984], ["S", "2a", 0.0916, 0.0642, 0.1915], ["S", "2a", 0.2163, 0.2435, 0.9294], ["S", "2a", 0.3629, 0.4198, 0.6924], ["S", "2a", 0.4771, 0.2628, 0.4367], ["S", "2a", 0.6029, 0.0608, 0.1935], ["S", "2a", 0.7325, 0.2586, 0.9565], ["S", "2a", 0.9626, 0.2702, 0.4358]], "relaxed_in": "r²SCAN", "starting_structure": "a measured one from the Crystallography Open Database"}, "values": {"host_band_gap_eV": 3.24, "stable_charges": [2, 0, -1, -2], "further_charges_may_be_stable": true, "transition_levels": [{"charges": "+2/0", "above_valence_band_eV": 1.05, "below_conduction_band_eV": 2.19}, {"charges": "0/-1", "above_valence_band_eV": 2.13, "below_conduction_band_eV": 1.12}, {"charges": "-1/-2", "above_valence_band_eV": 2.22, "below_conduction_band_eV": 1.02, "kind": "hole localised at the defect"}], "formation_energy_with_fermi_level_at_valence_band_top_eV": {"+2": -0.4, "+1": 0.73, "0": 1.7, "-1": 3.82, "-2": 6.04}, "formation_energy_with_fermi_level_in_mid_gap_eV": 1.7, "growth_for_these_energies": {"favours_the_defect": "most", "chemical_potentials_from_elements_at_0_K_eV": {"S": -0.28}, "in_equilibrium_with": ["solid Ga₂S₃ from the Materials Project", "solid SnS₂ from the Materials Project"]}, "opposite_growth": {"chemical_potentials_from_elements_at_0_K_eV": {"S": -1.03}, "in_equilibrium_with": ["elemental Sn", "solid GaS from the Materials Project"], "adds_to_formation_energy_eV": 0.75}, "unpaired_electrons": {"+2": 0, "0": 0, "-1": 1, "-2": 0}, "capture_of_a_carrier": {"charge_before": 2, "captures": "electron", "zero_phonon_line_eV": 2.12, "relaxation_energy_eV": 0.71, "mean_phonon_energy_meV": 27, "huang_rhys_factor": 26.5, "classical_barrier_to_nonradiative_capture_eV": 0.69, "emission_peak_if_radiative_eV": 1.4, "emission_width_at_300_K_eV": 0.47}}, "ground_state": {"method": "r²SCAN", "program": "our DFT code", "energy_above_hull_meV_per_atom": 0, "magnetic_order": "none"}, "notes_on_the_results": {"notes": ["Aligned by the mean electrostatic potential, HSE06's valence-band top lies 0.30 eV below r²SCAN's, and its conduction-band bottom 0.25 eV above r²SCAN's, whose gap is 2.69 eV with the supercell's settings. These values leave out spin–orbit coupling, which hardly changes the ground state's gap. Unless it is said below, a deep level stays put while those edges move, so its depth changes by that edge's shift.", "The level (+2/0) takes more than one electron at once, but there the charge +1 lies 0.08 eV higher, so near that a negative U isn't shown. At the level (−1/−2) the hole is localised on and around one Sn (one with 5 S neighbours). Its energy is taken from the orbital that it empties, in the distorted cell with that orbital filled, since r²SCAN would spread it out, and moves with the valence-band top from r²SCAN to HSE06. In our tests holes that spread this far over their neighbours came out 0.2 to 0.3 eV too deep in a cell of the usual size.", "At a charge of −2, it has 2 Ga at 2.33 to 2.37 Å and 1 Sn at 2.54 Å, and one S atom has moved 1.2 Å away from it. At a charge of 0, it has 1 S at 2.07 Å and 1 Ga at 2.24 Å, and one S atom has moved 0.9 Å away from it. At a charge of +2, it has 1 S at 2.04 Å and 1 Sn at 2.45 Å, and one S atom has moved 1.2 Å towards it. At a charge of −1 the defect has the localised hole. 27% of its orbital is on one Sn, with 49% in all on three S, up to 5.1 Å away. The Sn's 5 bonds to S, of 2.54 to 3.04 Å, shorten by between 0.05 and 0.20 Å. The Sn moves 0.28 Å relative to those neighbours.", "From its element at 0 K, whatever else that would form, it costs 0.28 eV less.", "At a charge of +2 the defect can capture an electron from the conduction-band bottom, which frees 2.12 eV. The atoms then move, by 5.5 amu^½ Å in mass-weighted distance, and give 0.71 eV to phonons, so the emission peaks at 1.40 eV. Of that relaxation, 0.16 eV is the correction for the cell's size, mostly for the ions' polarisation beyond it. The motion and its forces are only those within the cell. By the forces that set off that motion, the phonons' mean energy is 27 meV, and so the Huang–Rhys factor is 27. That makes the band 0.33 eV wide at half its height in the cold, and 0.47 eV at 300 K. The two states' parabolas cross 0.69 eV up, which is the classical barrier to capture without light. Any error in HSE06's gap passes into these energies. This capture is at the level (+2/+1), 1.13 eV above the valence-band top and 2.12 eV below the conduction-band bottom. That isn't among the levels above, since the state at a charge of +1 misses being stable by 0.08 eV where it comes nearest. In that state, with one unpaired electron and 70% of the atoms' spin on one Sn and two S, it has 1 S at 2.04 Å, and one S atom has moved 0.7 Å towards it. Stiff modes rule the phonons' mean energy, so the Huang–Rhys factor is a lower bound. In our tests in GaN, this method's emission peaks were 0.15 to 0.9 eV too low.", "By this method a hole also traps itself in the perfect crystal, by perhaps 0.30 eV, so no more than the rest of its depth binds it to the defect.", "With the Fermi level less than 0.20 eV above the valence-band top, or less than 0.22 eV below the conduction-band bottom, its energy is below zero, so it would form until it had pushed the Fermi level back.", "The charge −1 is stable by only 0.05 eV, which is within this method's error, so it may not be stable at all. Each charge's spin was chosen at a k-point that splits degenerate levels, and in PBEsol unless another came close there, so a higher one may be the true one. Only its likeliest places were calculated, so a lower one may have been missed. Only the nearest neighbours are listed, so longer bonds may be left out. HSE06 often makes so wide a gap too narrow, by a few tenths of an eV or, in the widest, by over 2 eV, so levels may lie further from one edge or both than is given, and one just inside the true gap may be missed. The edges' error also passes into the formation energies of charged states, and of those with a shallow or localised carrier."]}, "run_times": {"this_property": ["Our DFT code, r²SCAN single point (24 atoms, 24 k-points): 23 s on 4 vCPUs (AMD EPYC).", "Our DFT code, HSE06 single point with band energies (24 atoms, 24 k-points, bands at 2 k-points): 3.1 min on 32 vCPUs (AMD EPYC).", "Our DFT code, r²SCAN single point with band energies (24 atoms, 36 k-points, bands at 4 k-points): 13 s on 16 vCPUs (AMD EPYC).", "Our DFT code, r²SCAN DFPT Γ-point phonons, permittivity and Born charges with their ground state (24 atoms, 36 k-points, further k-points of its own for the field's response): 2.8 min on 16 vCPUs (AMD EPYC).", "pydefect, finite-size charge corrections, 27 runs: 2 to 4 s each on 4 vCPUs, summing to 65 s.", "Its runs, timed or not, include those on the perfect crystal, and any on an element, but not those behind its hull of competing phases."]}}